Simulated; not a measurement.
{"formula": "C19H13IN2O2", "space_group": "P2_1", "property": "electric field gradients and quadrupole couplings", "method": {"name": "r²SCAN+rVV10", "program": "dft", "known_error": "In our tests on 74 crystals, 83 quadrupole couplings of various elements lay typically 10% from the measured ones, and within 25% four times in five, though small ones can be far off."}, "notes": ["The gradients are for atoms at rest. Vzz is the tensor's principal value of largest size. A coupling is the size of eQVzz/h, for the isotope's tabulated quadrupole moment Q (Stone, IAEA, INDC(NDS)-0833, 2021). A site's number counts its element's sites in the structure's order.", "Spin–orbit coupling is left out, which can move the gradients at and beside I. In our tests it moved some heavy elements' by next to nothing, and Bi's in Bi₂Se₃ by over half.", "Our tests had no ²H, and no ¹⁴N in a molecule. Where water or a CH₃, NH₃ or NH₄ group turns, a measured coupling is an average, and can be far smaller.", "The remaining notes are on the crystal's structure and ground state.", "In a crystal of molecules, the gap in r²SCAN+rVV10 was typically 35 to 45% narrower than by G₀W₀ in our tests."], "caution": "Some of these results are doubtful; see the notes after them.", "structure": {"cell": {"a": 8.89, "b": 7.892, "c": 11.159, "beta": 101.19}, "sites": [["C", "2a", 0.0124, -0.0049, 0.467], ["C", "2a", 0.0725, 0.4753, 0.7538], ["C", "2a", 0.085, 0.9833, 0.242], ["C", "2a", 0.1107, 0.482, 0.6352], ["C", "2a", 0.1378, 0.8251, 0.0633], ["C", "2a", 0.1631, 1, 0.4508], ["C", "2a", 0.1885, 0.4618, 0.859], ["C", "2a", 0.1917, 0.1148, 0.0738], ["C", "2a", 0.205, 0.8641, 0.9524], ["C", "2a", 0.2411, 0.0529, 0.9594], ["C", "2a", 0.2675, 0.4765, 0.6282], ["C", "2a", 0.3016, 0.0118, 0.5481], ["C", "2a", 0.3257, 0.906, 0.6504], ["C", "2a", 0.3396, 0.4557, 0.8478], ["C", "2a", 0.3792, 0.4644, 0.732], ["C", "2a", 0.4166, 0.126, 0.5327], ["C", "2a", 0.4271, 0.534, 0.2772], ["C", "2a", 0.4502, 0.639, 0.3794], ["C", "2a", 0.4614, 0.9158, 0.7362], ["H", "2a", 0.1212, 0.8292, 0.8709], ["H", "2a", 0.1584, 0.4567, 0.9484], ["H", "2a", 0.178, 0.1238, 0.8818], ["H", "2a", 0.2406, 0.8119, 0.6606], ["H", "2a", 0.3002, 0.4827, 0.5398], ["H", "2a", 0.3049, 0.7831, 0.9542], ["H", "2a", 0.3214, 0.5403, 0.21], ["H", "2a", 0.3622, 0.0824, 0.9649], ["H", "2a", 0.3637, 0.7313, 0.3907], ["H", "2a", 0.3999, 0.2055, 0.4518], ["H", "2a", 0.4282, 0.4435, 0.9293], ["H", "2a", 0.4987, 0.4615, 0.7232], ["H", "2a", 0.4822, 0.8283, 0.8126], ["O", "2a", 0.096, 0.6889, 0.0952], ["O", "2a", 0.199, 0.2564, 0.1155], ["N", "2a", 0.1323, 0.9754, 0.1272], ["N", "2a", 0.1958, 0.9956, 0.3365], ["I", "2a", 0.0421, 0.5205, 0.3586]], "relaxed_in": "r²SCAN+rVV10", "starting_structure": "a measured one from the Crystallography Open Database"}, "values": {"sites": {"C1": {"Vzz_1e21_V_per_m2": -2.58, "asymmetry": 0.48}, "C2": {"Vzz_1e21_V_per_m2": 2.34, "asymmetry": 0.23}, "C3": {"Vzz_1e21_V_per_m2": -2.33, "asymmetry": 0.12}, "C4": {"Vzz_1e21_V_per_m2": 2.71, "asymmetry": 0.34}, "C5": {"Vzz_1e21_V_per_m2": 3.8, "asymmetry": 0.76}, "C6": {"Vzz_1e21_V_per_m2": -2.04, "asymmetry": 0.97}, "C7": {"Vzz_1e21_V_per_m2": 3.21, "asymmetry": 0.28}, "C8": {"Vzz_1e21_V_per_m2": 3.75, "asymmetry": 0.84}, "C9": {"Vzz_1e21_V_per_m2": 0.88, "asymmetry": 0.62}, "C10": {"Vzz_1e21_V_per_m2": 0.96, "asymmetry": 0.96}, "C11": {"Vzz_1e21_V_per_m2": 2.87, "asymmetry": 0.33}, "C12": {"Vzz_1e21_V_per_m2": 2.26, "asymmetry": 0.64}, "C13": {"Vzz_1e21_V_per_m2": 2.91, "asymmetry": 0.14}, "C14": {"Vzz_1e21_V_per_m2": 2.82, "asymmetry": 0.27}, "C15": {"Vzz_1e21_V_per_m2": 3.48, "asymmetry": 0.1}, "C16": {"Vzz_1e21_V_per_m2": 3.02, "asymmetry": 0.17}, "C17": {"Vzz_1e21_V_per_m2": 3.31, "asymmetry": 0.02}, "C18": {"Vzz_1e21_V_per_m2": 3.06, "asymmetry": 0.06}, "C19": {"Vzz_1e21_V_per_m2": 2.81, "asymmetry": 0.23}, "H1": {"Vzz_1e21_V_per_m2": 2.7, "asymmetry": 0.03, "isotope": "2H", "quadrupole_coupling_size_MHz": 0.187, "highest_NQR_line_MHz": 0.141}, "H2": {"Vzz_1e21_V_per_m2": 2.76, "asymmetry": 0.08, "isotope": "2H", "quadrupole_coupling_size_MHz": 0.191, "highest_NQR_line_MHz": 0.147}, "H3": {"Vzz_1e21_V_per_m2": 2.73, "asymmetry": 0.04, "isotope": "2H", "quadrupole_coupling_size_MHz": 0.189, "highest_NQR_line_MHz": 0.143}, "H4": {"Vzz_1e21_V_per_m2": 2.89, "asymmetry": 0.07, "isotope": "2H", "quadrupole_coupling_size_MHz": 0.2, "highest_NQR_line_MHz": 0.153}, "H5": {"Vzz_1e21_V_per_m2": 2.82, "asymmetry": 0.07, "isotope": "2H", "quadrupole_coupling_size_MHz": 0.195, "highest_NQR_line_MHz": 0.15}, "H6": {"Vzz_1e21_V_per_m2": 2.79, "asymmetry": 0.03, "isotope": "2H", "quadrupole_coupling_size_MHz": 0.193, "highest_NQR_line_MHz": 0.146}, "H7": {"Vzz_1e21_V_per_m2": 2.83, "asymmetry": 0.05, "isotope": "2H", "quadrupole_coupling_size_MHz": 0.195, "highest_NQR_line_MHz": 0.149}, "H8": {"Vzz_1e21_V_per_m2": 2.8, "asymmetry": 0.03, "isotope": "2H", "quadrupole_coupling_size_MHz": 0.193, "highest_NQR_line_MHz": 0.147}, "H9": {"Vzz_1e21_V_per_m2": 2.85, "asymmetry": 0.06, "isotope": "2H", "quadrupole_coupling_size_MHz": 0.197, "highest_NQR_line_MHz": 0.15}, "H10": {"Vzz_1e21_V_per_m2": 2.83, "asymmetry": 0.06, "isotope": "2H", "quadrupole_coupling_size_MHz": 0.195, "highest_NQR_line_MHz": 0.149}, "H11": {"Vzz_1e21_V_per_m2": 2.91, "asymmetry": 0.05, "isotope": "2H", "quadrupole_coupling_size_MHz": 0.201, "highest_NQR_line_MHz": 0.153}, "H12": {"Vzz_1e21_V_per_m2": 2.78, "asymmetry": 0.06, "isotope": "2H", "quadrupole_coupling_size_MHz": 0.192, "highest_NQR_line_MHz": 0.147}, "H13": {"Vzz_1e21_V_per_m2": 2.92, "asymmetry": 0.05, "isotope": "2H", "quadrupole_coupling_size_MHz": 0.202, "highest_NQR_line_MHz": 0.154}, "O1": {"Vzz_1e21_V_per_m2": -15.1, "asymmetry": 0.05, "isotope": "17O", "quadrupole_coupling_size_MHz": 9.32, "highest_NQR_line_MHz": 2.8}, "O2": {"Vzz_1e21_V_per_m2": -15.3, "asymmetry": 0.05, "isotope": "17O", "quadrupole_coupling_size_MHz": 9.46, "highest_NQR_line_MHz": 2.84}, "N1": {"Vzz_1e21_V_per_m2": -6.51, "asymmetry": 0.25, "isotope": "14N", "quadrupole_coupling_size_MHz": 3.22, "highest_NQR_line_MHz": 2.61}, "N2": {"Vzz_1e21_V_per_m2": -9.47, "asymmetry": 0.22, "isotope": "14N", "quadrupole_coupling_size_MHz": 4.68, "highest_NQR_line_MHz": 3.77}, "I": {"Vzz_1e21_V_per_m2": 114, "asymmetry": 0.15, "Vzz_axis": "towards a neighbouring C", "isotope": "127I", "quadrupole_coupling_size_MHz": 1905, "highest_NQR_line_MHz": 569}}}, "ground_state": {"method": "r²SCAN+rVV10", "program": "dft", "energy_above_hull_meV_per_atom": 234, "magnetic_order": "none"}, "notes_on_the_results": {"notes": ["By Löwdin's projections, I's p orbital along the axis of Vzz holds 1.07 electrons, and the two across it 1.93 each on average. These counts move charge from anions to cations, so they compare only between sites with like neighbours, and to about 0.03 electron. In our tests such counts followed large changes of a gradient, but not always those of about 10%.", "Where the asymmetry is near 1, Vzz's sign and axis say little.", "The remaining notes are on the crystal's structure and ground state.", "Its volume ends 7% smaller than in the measured structure from which it began. The calculation leaves out thermal and zero-point expansion."]}, "run_times": {"this_property": ["r²SCAN+rVV10 single point with electric field gradients (74 atoms, 60 k-points): 41 s on 16 vCPUs (Intel Xeon).", "r²SCAN+rVV10 single point (74 atoms, 60 k-points): 77 s on 16 vCPUs (Intel Xeon).", "Together these used 31 vCPU-minutes."]}}